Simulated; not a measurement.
{"material": "amorphous SiO₂/largely crystalline HfO₂ with an oxide layer of 50% Mg and 50% Tm, at 3.6×10¹⁴ cations/cm²", "family": "thinner and thicker dipole layers between amorphous silica and largely crystalline hafnia", "design": {"dopant": "Mg", "codopant": "Tm", "share": 50, "cations": 4}, "added_cations_1e14_per_cm2": {"Mg": 1.81, "Tm": 1.81}, "method": "Learned potentials made this structure. NEP89 quenched the two films, and PET-MAD relaxed them, and then, with every mass set to 25 u, melted the middle of the stack at 5000 K, held it at 3200 K for 4.5 ps, cooled it to 1400 K in 9 ps and then to 100 K, and relaxed it. r²SCAN in our DFT code at 500 eV (PAW, Γ point, dipole correction) then relaxed it for up to 12 steps, towards 0.12 eV/Å. Atoms tagged 0 stayed where the potentials put them, and those tagged 2 moved as one body. The undoped stacks' and crystalline oxides' values were calculated beforehand in our DFT code, with the same PAW files. A threshold shift is the vacuum step of a blank, which is the same stack with a layer of HfO₂, less this stack's. The learned potential is poor for open 4f shells, so it melted Lu in place of Tm, and only the DFT relaxation tells the two apart. There Tm is trivalent, with its 4f electrons held in the core, so their levels are left out of the gap. The blank's layer has as many cations as this one. What HSE06 adds to the blank is taken from a blank with eight. No cell was tested for whether bonds still join the silica to the hafnia.", "check_against_measurements": "At this dose the method failed its check. With La, Al and Y, mean shifts from the blank were 0.165 V off, where predicting no shift gives 0.166, though the three came out in the measured order. From the stack with no layer, which wasn't the check's zero, they were 0.05 V off. The measured values were interpolated or scaled from other doses, and the other elements and quantities are unchecked at this one. Measured with Mg alone, in other stacks: −0.2 V (Ritzenthaler et al., ICICDT 2015) and −0.5 V (Sato et al., VLSI Symposium 2008), both at unknown doses. No measured shift was compared for Tm.", "limits": "There is no silicon channel, gate metal or fixed charge, and the layer was put at the interface by hand. The potentials have no explicit long-range electrostatics. PET-MAD's energies favour large dipoles more than r²SCAN's do, so it probably exaggerates differences between layers. The slab's free faces can set its gap. The melt's height is fixed by an assumed volume for each oxide, which the added thickness mostly repeats.", "note": "This is one small glass. Its step scatters from glass to glass by 0.6 to 1.2 V, depending on the layer, so only the mean of many is a prediction. A state's shares are as our DFT code divides it among the atoms, and another division would give other shares.", "caution": "Some of these results are doubtful; see the notes after them.", "zero_of_the_shifts": "The blank only adds HfO₂ to HfO₂, which should shift nothing, yet its vacuum step lies 0.21 ± 0.05 V from that of the stack with no layer, for an unknown cause. So the zero of these shifts is unsure by about that much, and those from the blank were mostly more negative than the measured ones.", "threshold_shift_of_all_cells_V": {"mean": -0.26, "standard_error": 0.084, "cells": 127, "mean_from_the_stack_with_no_layer": -0.047}, "r2SCAN": {"vacuum_step_hafnia_less_silica_eV": -1.073, "slab_gap_eV": 4.284, "highest_filled_state_shares": {"Si": 0.0, "O": 0.96, "Hf": 0.04, "Mg": 0.0, "Tm": 0.0}, "lowest_empty_state_shares": {"Si": 0.0, "O": 0.44, "Hf": 0.56, "Mg": 0.0, "Tm": 0.0}, "threshold_shift_V": -0.862, "largest_force_left_eV_per_angstrom": 0.089, "dopants": {"Mg": {"effective_coordination_number": 3.84, "oxygen_bond_angstrom": 2.036, "share_of_its_oxygens_on_Si": 1.0, "share_of_its_oxygens_on_Hf": 0.62}, "Tm": {"effective_coordination_number": 5.01, "oxygen_bond_angstrom": 2.226, "share_of_its_oxygens_on_Si": 0.7, "share_of_its_oxygens_on_Hf": 0.6}}, "Si_O_Si_bridges": 41, "oxygens_on_one_Si": 15, "O_O_bonds": 0}, "structure_from_the_learned_potentials": {"cell_angstrom": [10.5, 10.5, 28.0], "elements": "Si O O O O Si Si O O O Si O Si O O Si Si O Si Si O O O O O O O Si O O Si O O O O O O O Si O Si Si O O Si O Si O O O O Si O O O O Si O O O Si O O Si O O Si O O Si Si Si O Hf Hf O O O O O O O O Hf O Hf O O O O O Hf O Hf O Hf O O O O O Hf Hf O O Hf Hf O O O O O Hf Hf O O O O Hf Hf O O O O Hf Hf O O O O Hf Hf O O Hf Hf O Hf Hf O O O Hf O Mg Tm O O O Tm O O Mg", "tags": "000001011011011100101010101100101100001101100101011011011110000110100100221222121111112221212121122121112212111222111122122112111222222112212211111111111", "positions_angstrom": [[2.89, 8.423, 6.064], [7.888, 6.806, 6.412], [8.286, 2.009, 7.39], [9.665, 8.575, 5.916], [4.387, 8.602, 5.488], [6.604, 0.988, 13.674], [6.776, 9.222, 8.945], [4.134, 3.673, 9.98], [1.907, 5.182, 10.676], [8.072, 8.752, 8.081], [0.174, 0.454, 13.16], [9.385, 7.487, 10.705], [1.938, 3.24, 7.131], [6.684, 10.328, 10.021], [7.169, 4.88, 15.45], [8.358, 6.654, 9.851], [1.843, 8.073, 8.605], [3.144, 2.26, 6.651], [1.374, 6.806, 14.211], [1.388, 6.0, 6.606], [6.054, 2.112, 10.798], [4.971, 0.527, 5.898], [1.654, 0.534, 13.854], [1.742, 9.541, 5.706], [8.781, 4.334, 12.866], [8.966, 5.626, 8.6], [8.023, 6.777, 13.297], [8.935, 2.744, 12.612], [0.643, 9.047, 8.064], [0.4, 2.81, 6.827], [0.162, 1.658, 10.483], [2.182, 4.626, 6.368], [6.033, 5.14, 12.652], [10.289, 6.817, 14.388], [7.006, 9.18, 5.653], [5.868, 2.868, 6.343], [1.496, 6.551, 8.137], [10.315, 5.756, 6.308], [3.744, 8.174, 15.265], [6.799, 7.61, 9.697], [8.16, 8.385, 6.487], [5.739, 0.537, 11.143], [7.53, 2.178, 13.143], [10.125, 0.452, 6.436], [8.85, 5.644, 6.977], [1.632, 2.435, 10.876], [0.329, 9.528, 6.526], [2.129, 7.909, 10.182], [4.987, 1.571, 8.402], [9.39, 2.532, 11.041], [1.951, 2.954, 18.859], [9.874, 1.693, 7.408], [0.282, 0.367, 11.491], [4.163, 0.437, 11.314], [2.157, 7.042, 5.628], [7.583, 5.578, 10.856], [7.625, 5.428, 12.533], [3.918, 6.48, 11.587], [9.815, 9.7, 13.742], [5.635, 9.435, 7.818], [4.702, 1.822, 6.81], [6.578, 3.609, 8.704], [3.113, 8.473, 7.681], [2.365, 6.657, 11.22], [6.487, 10.446, 12.456], [1.97, 3.516, 8.716], [2.482, 3.742, 10.219], [10.328, 1.296, 8.893], [8.047, 4.34, 6.513], [5.404, 2.762, 9.477], [7.188, 3.207, 7.235], [5.518, 9.542, 6.205], [3.57, 2.16, 20.684], [0.069, 0.69, 22.077], [2.517, 4.414, 16.541], [7.065, 2.16, 20.688], [5.314, 4.647, 22.454], [5.32, 7.089, 22.505], [1.758, 5.964, 17.56], [5.321, 9.897, 22.45], [8.827, 2.377, 18.689], [4.418, 7.256, 14.157], [10.109, 0.802, 16.365], [3.471, 1.525, 18.623], [1.812, 0.587, 17.862], [0.27, 2.089, 17.901], [0.066, 4.688, 20.497], [0.064, 7.411, 20.692], [0.074, 9.939, 20.493], [8.866, 7.998, 18.906], [1.822, 9.894, 22.448], [5.086, 0.92, 16.083], [3.567, 4.689, 20.498], [3.51, 6.848, 18.478], [0.067, 2.163, 20.691], [5.856, 4.296, 16.897], [5.35, 2.808, 18.912], [3.567, 7.409, 20.694], [8.815, 4.648, 22.452], [6.703, 5.857, 17.844], [7.072, 7.407, 20.685], [8.706, 9.88, 16.088], [7.0, 1.47, 18.567], [7.688, 7.997, 16.175], [1.821, 1.836, 22.5], [3.57, 0.69, 22.075], [4.223, 5.228, 13.595], [8.813, 7.092, 22.512], [10.409, 8.728, 16.685], [5.094, 1.545, 14.026], [7.694, 10.245, 17.697], [3.573, 9.934, 20.493], [7.068, 5.941, 22.081], [8.816, 3.278, 20.979], [5.079, 0.377, 18.004], [5.232, 8.068, 18.921], [3.966, 7.588, 16.728], [9.592, 5.986, 17.041], [7.066, 0.692, 22.079], [8.817, 8.527, 20.976], [6.542, 2.306, 16.741], [1.815, 4.644, 22.453], [8.821, 9.9, 22.445], [4.441, 4.387, 15.374], [7.037, 7.702, 18.166], [1.817, 8.525, 20.976], [3.879, 9.817, 15.43], [1.905, 8.096, 18.873], [2.209, 5.494, 14.677], [5.315, 1.841, 22.507], [5.316, 3.28, 20.979], [5.32, 8.526, 20.978], [1.811, 7.086, 22.506], [7.068, 9.937, 20.496], [0.063, 5.94, 22.082], [8.506, 6.286, 15.468], [0.864, 3.307, 16.518], [1.818, 3.278, 20.977], [3.564, 5.939, 22.084], [2.069, 8.123, 14.946], [8.815, 1.84, 22.506], [7.068, 4.685, 20.497], [0.131, 7.301, 18.096], [4.081, 4.984, 17.788], [9.598, 7.87, 12.663], [3.245, 1.644, 12.792], [10.05, 1.946, 13.461], [3.667, 2.206, 16.665], [3.36, 3.706, 12.645], [1.449, 10.114, 15.989], [7.046, 0.229, 15.031], [1.496, 7.036, 12.564], [5.664, 6.302, 10.877]]}, "structure_after_r2SCAN": {"cell_angstrom": [10.5, 10.5, 28.0], "elements": "Si O O O O Si Si O O O Si O Si O O Si Si O Si Si O O O O O O O Si O O Si O O O O O O O Si O Si Si O O Si O Si O O O O Si O O O O Si O O O Si O O Si O O Si O O Si Si Si O Hf Hf O O O O O O O O Hf O Hf O O O O O Hf O Hf O Hf O O O O O Hf Hf O O Hf Hf O O O O O Hf Hf O O O O Hf Hf O O O O Hf Hf O O O O Hf Hf O O Hf Hf O Hf Hf O O O Hf O Mg Tm O O O Tm O O Mg", "tags": "000001011011011100101010101100101100001101100101011011011110000110100100221222121111112221212121122121112212111222111122122112111222222112212211111111111", "positions_angstrom": [[2.89, 8.423, 6.064], [7.888, 6.806, 6.412], [8.286, 2.009, 7.39], [9.665, 8.575, 5.916], [4.387, 8.602, 5.488], [6.675, 1.004, 13.42], [6.776, 9.222, 8.945], [4.166, 3.835, 9.765], [1.791, 5.213, 10.569], [8.072, 8.752, 8.081], [0.197, 0.496, 13.077], [9.415, 7.51, 10.658], [1.938, 3.24, 7.131], [6.75, 10.457, 9.88], [7.294, 4.763, 15.026], [8.382, 6.655, 9.843], [1.843, 8.073, 8.605], [3.144, 2.26, 6.651], [1.39, 6.808, 14.086], [1.388, 6.0, 6.606], [5.849, 2.123, 10.81], [4.971, 0.527, 5.898], [1.696, 0.509, 13.72], [1.742, 9.541, 5.706], [8.832, 4.378, 12.774], [8.966, 5.626, 8.6], [7.993, 6.792, 13.236], [9.028, 2.808, 12.495], [0.643, 9.047, 8.064], [0.4, 2.81, 6.827], [0.219, 1.667, 10.427], [2.182, 4.626, 6.368], [5.997, 5.098, 12.531], [10.308, 6.842, 14.284], [7.006, 9.18, 5.653], [5.868, 2.868, 6.343], [1.496, 6.551, 8.137], [10.315, 5.756, 6.308], [3.848, 8.174, 14.951], [6.79, 7.655, 9.713], [8.16, 8.385, 6.487], [5.7, 0.499, 10.997], [7.613, 2.161, 12.869], [10.125, 0.452, 6.436], [8.85, 5.644, 6.977], [1.708, 2.339, 10.804], [0.329, 9.528, 6.526], [2.116, 7.97, 10.168], [4.987, 1.571, 8.402], [9.516, 2.636, 10.95], [2.188, 3.229, 18.386], [9.874, 1.693, 7.408], [0.253, 0.363, 11.428], [4.138, 0.255, 11.155], [2.157, 7.042, 5.628], [7.588, 5.601, 10.833], [7.596, 5.411, 12.528], [3.881, 6.419, 11.396], [9.791, 9.773, 13.668], [5.635, 9.435, 7.818], [4.702, 1.822, 6.81], [6.578, 3.609, 8.704], [3.113, 8.473, 7.681], [2.315, 6.65, 11.106], [6.492, 10.396, 12.279], [1.97, 3.516, 8.716], [2.547, 3.773, 10.294], [10.328, 1.296, 8.893], [8.047, 4.34, 6.513], [5.364, 2.808, 9.431], [7.188, 3.207, 7.235], [5.518, 9.542, 6.205], [3.763, 2.46, 20.259], [0.262, 0.99, 21.652], [2.648, 4.403, 16.397], [7.258, 2.459, 20.264], [5.507, 4.947, 22.029], [5.513, 7.388, 22.08], [1.944, 6.036, 17.342], [5.514, 10.196, 22.026], [8.993, 2.548, 18.31], [4.451, 7.219, 13.828], [10.315, 0.842, 16.141], [3.651, 1.624, 18.308], [1.957, 0.732, 17.702], [0.416, 2.212, 17.562], [0.259, 4.987, 20.072], [0.257, 7.711, 20.267], [0.268, 10.238, 20.068], [9.035, 8.173, 18.543], [2.015, 10.194, 22.023], [5.244, 0.907, 15.796], [3.76, 4.988, 20.074], [3.686, 6.95, 18.152], [0.26, 2.462, 20.266], [5.982, 4.325, 16.516], [5.565, 3.011, 18.501], [3.76, 7.708, 20.27], [9.008, 4.947, 22.028], [7.006, 6.001, 17.218], [7.265, 7.707, 20.261], [8.895, 9.93, 15.766], [7.197, 1.593, 18.212], [7.867, 8.118, 15.862], [2.014, 2.135, 22.076], [3.763, 0.989, 21.651], [4.136, 5.219, 13.318], [9.006, 7.391, 22.087], [10.564, 8.777, 16.425], [5.163, 1.583, 13.754], [7.824, 10.357, 17.358], [3.766, 10.233, 20.069], [7.261, 6.241, 21.656], [9.009, 3.577, 20.554], [5.242, 0.491, 17.745], [5.422, 8.204, 18.533], [4.187, 7.606, 16.391], [9.764, 6.01, 16.87], [7.259, 0.992, 21.655], [9.01, 8.827, 20.552], [6.681, 2.34, 16.376], [2.008, 4.943, 22.028], [9.014, 10.2, 22.02], [4.487, 4.35, 15.059], [7.221, 7.839, 17.811], [2.01, 8.824, 20.552], [4.013, 9.814, 15.118], [2.103, 8.301, 18.442], [2.246, 5.486, 14.477], [5.508, 2.14, 22.082], [5.51, 3.579, 20.554], [5.513, 8.825, 20.553], [2.004, 7.386, 22.082], [7.261, 10.237, 20.071], [0.256, 6.239, 21.658], [8.525, 6.247, 15.38], [0.958, 3.38, 16.139], [2.011, 3.577, 20.552], [3.758, 6.239, 21.659], [2.16, 8.111, 14.778], [9.008, 2.14, 22.081], [7.262, 4.985, 20.073], [0.302, 7.365, 17.843], [4.324, 5.12, 17.459], [9.576, 7.861, 12.598], [3.252, 1.571, 12.551], [10.115, 2.0, 13.382], [3.794, 2.195, 16.333], [3.265, 3.716, 12.118], [1.642, 10.112, 15.879], [7.131, 0.265, 14.779], [1.499, 7.06, 12.46], [5.669, 6.285, 10.771]]}, "notes_on_the_results": {"known_limit": "Where our DFT code holds a lanthanide's 4f shell in the core, it uses pslibrary's PAW files with an added f projector. That projector was set by agreement with VASP, so a repeat in VASP isn't wholly independent. "}, "run_times": ["melt and quench of 2 cells with the learned potential PET-MAD, 64 runs (153 atoms): 1,889 to 3,567 s each on 4 vCPUs (AMD EPYC, Intel Xeon).", "r²SCAN relaxation in our DFT code, 128 runs (153 atoms): 100 to 646 s each on 16 vCPUs (AMD EPYC, Intel Xeon).", "HSE06 single point in our DFT code, 4 runs (153 atoms): 414 to 759 s each on 16 vCPUs (AMD EPYC)."]}